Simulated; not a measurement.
{"material": "amorphous Al₄₅Si₃₀Y₂₅ oxynitride with 12% N", "nominal_atomic_percent": {"Al": 17.6, "N": 7.31, "O": 53.58, "Si": 11.73, "Y": 9.78}, "how_its_cells_were_made": "The learned potential PET-MAD-S 1.6 cooled 6 melts of about 100 atoms (starting temperature 3700 to 4500 K) at 81 to 99 K/ps, with its pressure corrected to DFT's, to 45% of their starting temperature, and then to 300 K in a few ps. VASP, in r²SCAN+rVV10 without spin, then relaxed each glass's atoms and volume at 0 K. Springs kept the hot anions from pairing. So fast a quench leaves more disorder than a real glass has, and the composition may really crystallise or unmix.", "cell": "Number 6 of 6. One cell's values scatter about the glass's.", "atoms_in_the_cell": {"Al": 17, "N": 7, "O": 52, "Si": 11, "Y": 10}, "structure": {"method": "A learned potential's quench, last relaxed in r²SCAN+rVV10 by our DFT code.", "cubic_cell_side_angstrom": 10.551, "positions_angstrom": {"Al": [[9.03, 0.97, 4.59], [10.43, 6.75, 6.5], [0.38, 4.94, 0.6], [0.7, 10.51, 2.6], [9.1, 2.08, 7.09], [9.03, 4.95, 8.6], [5.51, 7.61, 0.84], [10.44, 2.41, 1.46], [9.15, 8.25, 8.21], [4.1, 1.52, 2.46], [5.02, 4.05, 2.15], [7.46, 4.97, 0.15], [8.58, 7.33, 1.32], [2.03, 3.23, 3.06], [7.4, 2.84, 2.7], [2.87, 10.42, 7.65], [6.61, 6.74, 8.92]], "N": [[10.29, 6.59, 1.45], [6.43, 6.52, 5.07], [2.94, 2.61, 6.58], [3.36, 10.53, 5.84], [7.1, 6.81, 0.19], [7.13, 4.91, 8.8], [9.69, 9.5, 9.48]], "O": [[6.14, 4.17, 6.3], [4.9, 4.67, 3.86], [0.62, 3.15, 0.02], [4.55, 5.52, 1.24], [6.7, 2.26, 7.94], [3.74, 7.5, 0.19], [6.71, 4.08, 1.4], [1.17, 1.71, 2.53], [9.4, 3.73, 7.49], [2.12, 9.87, 3.64], [1.05, 10.41, 7.43], [0.76, 4.23, 2.21], [2.41, 6.72, 2.32], [3.76, 0.87, 8.79], [2.91, 8.89, 8.54], [2.09, 4.32, 8.26], [5.84, 7.87, 2.54], [1.82, 4.3, 4.46], [0.71, 7.49, 3.92], [10.14, 10.31, 4.01], [7.47, 7.93, 8.0], [5.42, 9.35, 0.36], [5.68, 2.26, 2.48], [1.13, 8.99, 1.58], [7.82, 1.22, 3.4], [2.02, 5.59, 10.51], [7.47, 4.1, 4.05], [4.57, 10.43, 3.26], [5.06, 7.03, 8.18], [9.76, 1.36, 8.47], [4.66, 3.8, 8.47], [1.61, 7.13, 6.47], [8.47, 9.07, 1.42], [9.22, 4.83, 10.36], [7.02, 9.0, 4.42], [9.75, 8.4, 6.55], [9.83, 6.49, 8.2], [10.09, 5.39, 5.54], [10.08, 2.05, 5.55], [7.61, 0.59, 0.24], [6.05, 10.33, 7.48], [5.39, 1.66, 5.61], [8.14, 6.84, 2.99], [3.83, 0.97, 0.8], [1.39, 0.55, 9.87], [3.64, 5.37, 6.55], [3.28, 2.03, 3.98], [3.38, 3.26, 1.82], [7.96, 1.02, 6.13], [10.02, 0.59, 1.23], [9.07, 3.18, 2.21], [3.95, 8.2, 4.81]], "Si": [[0.89, 7.51, 2.3], [3.42, 3.98, 7.36], [6.23, 4.88, 4.82], [6.43, 1.12, 6.7], [8.96, 10.23, 0.35], [6.86, 7.5, 3.78], [3.72, 1.64, 5.51], [3.13, 6.19, 0.95], [6.2, 3.87, 7.87], [0.21, 0.16, 8.83], [3.58, 9.71, 4.33]], "Y": [[5.85, 8.26, 6.42], [5.75, 0.49, 9.65], [2.59, 2.49, 10.07], [2.9, 6.73, 8.33], [2.94, 9.64, 0.08], [6.64, 10.17, 2.46], [9.6, 5.11, 3.45], [0.83, 3.67, 6.27], [2.86, 6.22, 4.66], [0.89, 9.27, 5.46]]}}, "density": {"method": "The volume that VASP's r²SCAN+rVV10 gave after the learned potential's quench.", "known_error": "It was 4% from the measured density (root mean square) in 45 oxide glasses and dense films.", "g_per_cm3": 3.66}, "thermal_conductivity": {"method": "Calculated by the harmonic theory of Allen and Feldman, in r²SCAN+rVV10 without spin, by our plane-wave PAW DFT code. That relaxed the cell's atoms again at its volume, to 0.003 eV/Å, and found its force constants by perturbation theory, at 500 eV and Γ. They were interpolated to 4×4×4 wavevectors, with the long-ranged forces of the Born charges. A mode's diffusivity sums its couplings to the others by the heat flux, and we gave that sum's delta function a Gaussian's standard deviation of 1.4 meV, which is four spacings of the lower half of the modes. The modes have Bose–Einstein statistics, and the structure is frozen at every temperature. Anharmonicity, the long free paths of sound waves, any electrons' heat and a film's interfaces are left out.", "known_error": "It usually reads low, and it failed its check on films. For about 55 bulk oxide glasses at room temperature, it gave a median 0.8 of the measured value, and 0.65 to 1.1 for eight in ten. About a quarter of those were measured as diffusivities, which we multiplied by our own heat capacities. For 19 oxide and nitride films the median was 0.8 too, but that range was 0.5 to 1.6, and it predicted the changes between one laboratory's films no better than assuming none. In–Zn and In–Ga–Zn oxides read 0.45 to 0.75, and no oxide of Hf or Zr could be checked. Other temperatures are nearly unchecked, and the cold values can be much lower still, as Si₃N₄'s was at 100 K.", "at_300_k_w_per_m_k": 0.993, "along_x_y_and_z_at_300_k_w_per_m_k": [1.05, 1.03, 0.905], "by_temperature_w_per_m_k": {"100 K": 0.44, "150 K": 0.65, "200 K": 0.803, "250 K": 0.913, "300 K": 0.993, "400 K": 1.1, "500 K": 1.16, "600 K": 1.19}}, "dielectric_response": {"method": "Perturbation theory in r²SCAN+rVV10 by our DFT code, on a shifted 2×2×2 mesh, with the ions' part from the harmonic modes at Γ. One soft mode can dominate that part in a cell.", "known_error": "These weren't themselves checked against measurements. In 356 oxide cells both constants were a median 2% above those of a method in VASP, whose static constant erred by about 25% against measured oxides. That one was 1.6 to 1.8 times too high for five of nine films with much La or Zr, and only 0.4 to 0.6 of the four highest measured constants, those of Nb₂O₅, SrTa₂O₆, LaLuO₃ and a bismuth borate.", "electronic_dielectric_constant": 3.17, "static_dielectric_constant": 11.0, "mean_born_charges_e": {"Al": 2.76, "N": -2.23, "O": -1.97, "Si": 3.16, "Y": 3.66}}, "run_times": ["r²SCAN+rVV10 relaxation, perturbation theory with a field and Allen–Feldman sums in our DFT code (97 atoms): 396 s on 16 vCPUs (AMD EPYC)."]}